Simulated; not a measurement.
{"formula": "LaCrF7", "space_group": "P2_1/c", "property": "refractive index and optical absorption", "method": {"name": "r²SCAN+U by independent particles, moved to HSE06's gap, without excitons, local fields, phonons or spin–orbit coupling", "program": "dft", "known_error": "We have no test on magnets, and in our tests on 54 other crystals with direct gaps over 1.2 eV, it missed the refractive index measured below the gap by 3% on average."}, "notes": ["The onsets share the error of HSE06's gap. In our tests on 44 magnetic insulators of 3d metals, HSE06 missed the measured gap, mostly an edge of absorption, by 0.7 eV on average, and was usually too wide.", "The remaining notes are on the crystal's structure and ground state.", "In our tests on five chlorides and bromides, the gap in r²SCAN with a U was up to 1.5 eV too narrow. We have tested no fluoride, whose gap may be several eV too narrow.", "r²SCAN+U can choose the wrong magnetic order, or give one to a crystal that really has none."], "caution": "Some of these results are doubtful; see the notes after them.", "structure": {"cell": {"a": 9.136, "b": 5.559, "c": 12.091, "beta": 118.16}, "sites": [["La", "4e", 0.1922, 0.2323, 0.2636], ["Cr", "4e", 0.2761, 0.7445, 0.0423], ["F", "4e", 0.034, 0.6165, 0.7227], ["F", "4e", 0.0527, 0.7363, 0.9545], ["F", "4e", 0.2638, 0.5627, 0.1627], ["F", "4e", 0.2683, 0.0208, 0.1263], ["F", "4e", 0.2882, 0.574, 0.4234], ["F", "4e", 0.2879, 0.0345, 0.4608], ["F", "4e", 0.4998, 0.7438, 0.1338]], "relaxed_in": "r²SCAN+U (U = 1 eV on Cr)", "starting_structure": "a guess, made by putting other elements into another crystal's structure, and relaxing or resizing it with learned potentials"}, "values": {"refractive_index_at_long_wavelengths": 1.58, "electronic_permittivity": 2.49, "refractive_index_at_589_nm": 1.6, "refractive_index_at_589_nm_by_polarisation": {"along b": 1.57, "at 9° from c": 1.6, "nearly perpendicular to the bc plane": 1.64}, "birefringence_at_long_wavelengths": 0.06, "birefringence_at_589_nm": 0.07, "abbe_number": 31, "onset_of_direct_absorption_at_1_per_μm_eV": 3.19, "onset_above_band_gap_eV": 0.03, "onset_of_direct_absorption_at_10_per_μm_eV": 4.69, "direct_absorption_at_589_nm_per_μm": 0, "efficiency_of_an_ideal_solar_cell_0.5_μm_thick_by_direct_absorption_percent": 1.5}, "ground_state": {"method": "r²SCAN+U", "program": "dft", "energy_above_hull_meV_per_atom": 0, "magnetic_order": "ferromagnetic", "kind_of_order_is_decided_in_this_method": false}, "notes_on_the_results": {"notes": ["Every transition is moved up by 1.99 eV, which makes the least direct gap 3.16 eV, as in HSE06. That is also its band gap.", "The transition across r²SCAN+U's least direct gap, at Γ, is forbidden or nearly so: its Kane energy 2|p|²/m is under 0.01 eV. No transition at that point up to 3.0 eV higher has a mean Kane energy of 1 eV.", "Some polarisation reaches 1 per μm at 3.17 eV, but from 3.51 to 4.50 eV none does, and only at 4.65 eV do they all. The first polarisation lies at 58° from c and the last at 27° from a, 86° apart. In between, the strongest absorption falls back to 0.00 per μm, at 3.72 eV.", "Up to 10 eV, the mean ε₂, smoothed by 0.1 eV, has 5 peaks, of which the lowest in energy and the most prominent are 0.22 at 3.3 eV, 1.0 at 5.5 eV, 2.2 at 8.4 eV and 3.4 at 9.5 eV.", "Sunlight (AM1.5G) offers 1.2 mA/cm² above the band gap of 3.16 eV, of which a film 500 nm thick on a mirror, with no reflection at its front, absorbs 0.6. With only the radiative loss of a perfect absorber with that gap, a film's efficiency would be 1.5%. That is as uncertain as the absorption near the edge.", "The shift exceeds the gap that it corrects, so the strength of the absorption near the edge is uncertain. Where that absorption is strong, the index is uncertain too, even at long wavelengths. In a magnet one shift for all transitions is crude, and those within an ion's own shell, which colour many such crystals, are missing. r²SCAN+U misplaces the f levels of La, so the transitions from or to them are unreliable.", "A weaker band lies below the main absorption, and the onset at 1 per μm may be either's.", "The remaining notes are on the crystal's structure and ground state.", "The magnetic order is undecided, since the lowest states are too close to rank with confidence.", "The gap depends on the order: in r²SCAN+U and on the same k-points, another state, with opposed spins and no net moment, has a gap that is 0.09 eV wider."]}, "run_times": {"this_property": ["HSE06 single point with band energies (36 atoms, 18 k-points, bands at 7 k-points, spin-polarised): 1.7 min on 32 vCPUs (AMD EPYC).", "r²SCAN+U single point with independent-particle optics (36 atoms, 96 k-points, 48-point k-mesh for the optics, 333 bands, k·p interpolation between the k-points, spin-polarised): 3.0 min on 16 vCPUs (AMD EPYC).", "r²SCAN+U single point with independent-particle optics (36 atoms, 96 k-points, 1 k-point for the optics, 115 empty bands, spin-polarised): 2.7 min on 16 vCPUs (AMD EPYC).", "Together these used 2.4 vCPU-hours."]}}